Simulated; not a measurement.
{"formula": "Mn3Fe", "space_group": "Immm", "property": "Bader charges", "method": {"name": "r²SCAN, with Bader's analysis of the density", "program": "our DFT code", "known_error": "In our tests on over 100 crystals, our DFT code's and VASP's mean charges of an element differed by 0.01 e in the median, and by about 0.3 e at most, in perchlorates, where our DFT code's match a calculation with all the electrons."}, "notes": ["Sites are numbered by element in the order of the structure's list, and are given only where an element's atoms differ by 0.05 e or more.", "A Bader charge is not an oxidation state: in a salt it's usually smaller, and in an alloy it also counts how the atoms share the space.", "Our own script averages the atoms' charges, and gives any maximum of the density on a bond between two like atoms of a non-metal or metalloid to those atoms.", "Electrons between the atoms, as in an electride, count as an atom's unless the density has a maximum there.", "The remaining notes are on the crystal's structure and ground state.", "r²SCAN puts the magnetic metals Cr, Fe and Co too low in energy beside many of their compounds, so one that has been made can seem unstable, most of all where that element is among its competing phases.", "r²SCAN can give a metal moments that are too large, or that the real one lacks, and can choose the wrong order.", "r²SCAN's large moments on Mn made several metals' volumes over 5% too large in our tests."], "caution": "The crystal's structure or ground state is in some doubt; see the notes after the results.", "values": {"mean_charges_e": {"Mn": 0.13, "Fe": -0.39}, "charges_of_unlike_sites_e": {"Mn1": 0.16, "Mn2": 0.11}, "mean_basin_volumes_Å3": {"Mn": 12.4, "Fe": 13.3}}, "structure": {"cell": {"a": 3.236, "b": 3.94, "c": 7.895}, "sites": [["Mn", "2a", 0, 0, 0], ["Mn", "4j", 0.5, 0, 0.2517], ["Fe", "2c", 0.5, 0.5, 0]], "relaxed_in": "r²SCAN", "starting_structure": "a calculated one from the Alexandria database"}, "ground_state": {"method": "r²SCAN", "program": "our DFT code", "energy_above_hull_meV_per_atom": 47, "magnetic_order": "antiferromagnetic"}, "notes_on_the_results": {"notes": ["The remaining notes are on the crystal's structure and ground state.", "The crystal's relaxation moved far from the starting structure.", "The crystal's relaxation began in space group Imm2 with 4 atoms in the primitive cell, and ended within 0.03 Å of the higher symmetry of space group Immm."]}, "run_times": {"this_property": ["Our DFT code, r²SCAN single point with Bader charges (8 atoms, 1,944 k-points, spin-polarised): 47 s on 16 vCPUs (AMD EPYC)."]}}